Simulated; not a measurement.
{"formula": "PtSe2F", "space_group": "P-1", "property": "orbital make-up of the electronic states", "method": {"name": "r²SCAN+rVV10, with Löwdin's projections of the states", "program": "our DFT code", "known_error": "In our tests on 61 crystals, our DFT code and VASP agreed within 0.05 eV on a centre and 1 point on a share nine times in ten, but another choice of orbitals often changes a share by 10 to 60% of itself, and typically moves a centre by 0.1 eV, or by 0.3 for an early metal's d and 0.7 for a metal's p."}, "notes": ["Our DFT code projects the states on free atoms' orbitals, made orthogonal by Löwdin's method, and our own script averages over energy, so counts and shares are approximate.", "A shell's centre is the mean energy of the middle 80% of its filled states, over all its element's atoms, and its marks are the means around their 10% and 90% points. Its count includes its share of the bonds, so a formally empty shell has one too.", "What a shell has below the lowest energy that is counted, as in the 2s bands of N, O and F, is left out, so its count can be short.", "Energies are from the valence-band top, and states are counted down to −12 eV. A shell may have gaps between its marks, so its centre is a mean and needn't be a level. Weight in a distant band can pull a mark far out, and the centre too.", "The shares of the highest filled and the lowest empty state are means over any states that are degenerate with them. Those within 0.3 eV can differ, since a flatter band nearby can outweigh that state.", "The rest of the states lies in shells that aren't named, such as most elements' outer s, or in no orbital, as between the atoms. Most metals' empty p shells aren't projected on, so their neighbours' counts and shares take in part of that weight.", "These states are calculated without spin–orbit coupling, which would split Pt 5d and Se 4p."], "caution": "The crystal's structure or ground state is in some doubt; see the notes after the results.", "structure": {"cell": {"a": 3.76, "b": 6.542, "c": 6.326, "alpha": 82.42, "beta": 80.27, "gamma": 85.69}, "sites": [["Pt", "1a", 0, 0, 0], ["Pt", "1e", 0.5, 0.5, 0], ["Se", "2i", 0.0178, 0.3398, 0.7764], ["Se", "2i", 0.4224, 0.151, 0.2022], ["F", "2i", 0.2155, 0.7145, 0.443]], "relaxed_in": "r²SCAN+rVV10", "starting_structure": "a calculated one from the Alexandria database"}, "values": {"filled_shells": {"Pt 5d": {"electrons_per_atom": 8.5, "centre_eV": -3.47, "lower_mark_eV": -5.7, "upper_mark_eV": -1.4}, "Se 4p": {"electrons_per_atom": 3.9, "centre_eV": -3.39, "lower_mark_eV": -6.6, "upper_mark_eV": -0.6}, "F 2p": {"electrons_per_atom": 5.4, "centre_eV": -5.07, "lower_mark_eV": -7.0, "upper_mark_eV": -2.8}}, "shares_within_0.3_eV_of_the_valence_band_top_percent": {"Se 4p": 78, "Pt 5d": 16, "F 2p": 2, "the rest": 3}, "shares_within_0.3_eV_of_the_conduction_band_bottom_percent": {"Se 4p": 52, "F 2p": 19, "Pt 5d": 12, "the rest": 16}, "shares_of_the_highest_filled_state_percent": {"Se 4p": 82, "Pt 5d": 14, "F 2p": 2, "the rest": 2}, "shares_of_the_lowest_empty_state_percent": {"Se 4p": 48, "Pt 5d": 19, "F 2p": 17, "the rest": 17}}, "ground_state": {"method": "r²SCAN+rVV10", "program": "our DFT code", "energy_above_hull_meV_per_atom": 115, "magnetic_order": "none"}, "notes_on_the_results": {"notes": ["The remaining notes are on the crystal's structure and ground state.", "In r²SCAN+rVV10, a gap as narrow as this crystal's is often half the real one, or less."]}, "run_times": {"this_property": ["Our DFT code, r²SCAN+rVV10 single point with density of states (8 atoms, 200 k-points, 1,215-point k-mesh for the density of states): 67 s on 16 vCPUs (Intel Xeon)."]}}